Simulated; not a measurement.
{"formula": "CsAgScTe3", "space_group": "P2_1/m", "property": "electric field gradients and quadrupole couplings", "method": {"name": "r²SCAN+rVV10", "program": "dft", "known_error": "In our tests on 74 crystals, 83 quadrupole couplings of various elements lay typically 10% from the measured ones, and within 25% four times in five, though small ones can be far off."}, "notes": ["The gradients are for atoms at rest. Vzz is the tensor's principal value of largest size. A coupling is the size of eQVzz/h, for the isotope's tabulated quadrupole moment Q (Stone, IAEA, INDC(NDS)-0833, 2021). A site's number counts its element's sites in the structure's order.", "Spin–orbit coupling is left out, which can move the gradients at and beside Te. In our tests it moved some heavy elements' by next to nothing, and Bi's in Bi₂Se₃ by over half."], "caution": "Some of these results are doubtful; see the notes after them.", "structure": {"cell": {"a": 9.95, "b": 4.164, "c": 10.914, "beta": 115.24}, "sites": [["Cs", "2e", 0.2225, 0.25, 0.2581], ["Ag", "2e", 0.0713, 0.25, 0.6009], ["Sc", "2e", 0.6754, 0.25, 0.1457], ["Te", "2e", 0.1306, 0.25, 0.8733], ["Te", "2e", 0.5311, 0.25, 0.8498], ["Te", "2e", 0.7584, 0.25, 0.4371]], "relaxed_in": "r²SCAN+rVV10", "starting_structure": "a calculated one from the Alexandria database"}, "values": {"sites": {"Cs": {"Vzz_1e21_V_per_m2": 5.56, "asymmetry": 0.99, "isotope": "133Cs", "quadrupole_coupling_size_MHz": 0.461, "highest_NQR_line_MHz": 0.088}, "Ag": {"Vzz_1e21_V_per_m2": -3.77, "asymmetry": 0.18}, "Sc": {"Vzz_1e21_V_per_m2": -1.6, "asymmetry": 0.75, "Vzz_axis": "at 53° to its shortest bond (to Te)", "isotope": "45Sc", "quadrupole_coupling_size_MHz": 8.49, "highest_NQR_line_MHz": 1.71}, "Te1": {"Vzz_1e21_V_per_m2": 12.1, "asymmetry": 0.84}, "Te2": {"Vzz_1e21_V_per_m2": -16.1, "asymmetry": 0.74}, "Te3": {"Vzz_1e21_V_per_m2": -26.0, "asymmetry": 0.5}}}, "ground_state": {"method": "r²SCAN+rVV10", "program": "dft", "energy_above_hull_meV_per_atom": 34, "magnetic_order": "none"}, "notes_on_the_results": {"notes": ["At Cs, Ag, Te1, Te2 and Te3, a coarser mesh of k-points may change the gradient by up to a quarter, or by 0.04 × 10²¹ V/m² where it is small.", "Where the asymmetry is near 1, Vzz's sign and axis say little."]}, "run_times": {"this_property": ["r²SCAN+rVV10 single point with electric field gradients, 2 runs (12 atoms): 33 s (240 k-points) and 61 s (480 k-points) on 16 vCPUs (Intel Xeon)."]}}